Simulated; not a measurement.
{"formula": "LuP3O9", "space_group": "Cc", "property": "Pockels effect", "method": {"name": "r²SCAN perturbation theory for χ⁽²⁾, the Raman tensors, the Born charges and the vibrations at Γ, in a clamped cell at 0 K and at low optical frequency", "program": "The DFT code, with our own scripts for combining those by Veithen, Gonze and Ghosez's formula", "known_error": "In our tests on ten bulk crystals with gaps over 1.5 eV in r²SCAN, a main entry was typically 16% from the measured one and 0.6 to 1.3 times it, but three or four times off against films of AlN and GaN, and other entries were rougher."}, "notes": ["r is in Voigt's notation, with x along a, y along b and z normal to both. Symmetry gives the entries that aren't listed, and all change sign in the inverted crystal.", "Each largest value is over all polarisations of the light and directions of the field. The field's sense, which isn't given, is the one that makes r positive, and its parts' signs follow that.", "A field E changes the refractive index n by −n³rE/2.", "The electrons' and the ions' parts are given for the six largest entries only.", "The remaining notes are on the crystal's structure and ground state.", "The gap in r²SCAN is typically 20 to 30% too narrow, by our tests."], "caution": "The crystal's structure or ground state is in some doubt; see the notes after the results.", "structure": {"cell": {"a": 14.032, "b": 6.687, "c": 9.972, "beta": 127.51}, "sites": [["Lu", "4a", 0, 0.2338, 0], ["P", "4a", 0.1499, 0.4129, 0.8336], ["P", "4a", 0.2574, 0.0778, 0.773], ["P", "4a", 0.3497, 0.3951, 0.6651], ["O", "4a", 0.0626, 0.3226, 0.8542], ["O", "4a", 0.1024, 0.4863, 0.1709], ["O", "4a", 0.1359, -0.0075, 0.1275], ["O", "4a", 0.2291, 0.4289, 0.4798], ["O", "4a", 0.2476, 0.2489, 0.876], ["O", "4a", 0.3213, 0.1828, 0.7037], ["O", "4a", 0.3441, 0.0718, 0.3988], ["O", "4a", 0.3633, 0.4531, 0.285], ["O", "4a", 0.4524, 0.3716, 0.6594]], "relaxed_in": "r²SCAN", "starting_structure": "a calculated one from the Materials Project"}, "values": {"largest_r_pm_per_V": 0.89, "largest_n3r_pm_per_V": 3.45, "largest_n3r_over_the_permittivity_along_the_field_pm_per_V": 0.61, "of_the_largest_r": {"light_polarised": "at θ = 57° from z and φ = 101° from x", "field": "at θ = 61° from z and φ = 80° from x", "electrons_part_pm_per_V": 0.46, "ions_part_pm_per_V": 0.44, "clamped_permittivity_along_the_field": 5.67, "vibrations_that_give_most": [{"frequency_cm-1": 237, "part_pm_per_V": 0.24, "kinetic_energy": "84% on O and 11% on Lu"}]}, "r_pm_per_V": {"r42": -0.81, "r23": -0.77, "r33": 0.35, "r11": -0.34, "r13": 0.32, "r21": -0.18, "r51": 0.17, "r53": 0.17, "r62": 0.14, "r31": 0.06}, "electrons_parts_pm_per_V": {"r42": -0.43, "r23": -0.43, "r33": 0.16, "r11": -0.21, "r13": 0.07, "r21": 0.03}, "ions_parts_pm_per_V": {"r42": -0.38, "r23": -0.34, "r33": 0.19, "r11": -0.12, "r13": 0.25, "r21": -0.21}, "refractive_indices_for_light_polarised": {"at θ = 16° from z and φ = 0° from x": 1.563, "along b": 1.57, "at θ = 74° from z and φ = 180° from x": 1.585}}, "ground_state": {"method": "r²SCAN", "program": "dft", "energy_above_hull_meV_per_atom": 11, "magnetic_order": "none"}, "notes_on_the_results": {"notes": ["The electrons' response keeps r²SCAN's own gap, which is about 6.4 eV on its k-mesh, though a mesh can miss the band edges. The cell is clamped, as above its acoustic resonances, so the part that a piezoelectric strain adds is left out.", "The product n³r is largest for about the same light and field as r.", "The ratio of n³r to the clamped permittivity along the field is largest for about the same light and field as r.", "The remaining notes are on the crystal's structure and ground state.", "The crystal lies 11 meV per atom above another structure of this formula, one from the Materials Project in space group P2_1/m."]}, "run_times": {"this_property": ["r²SCAN DFPT Raman tensors and χ⁽²⁾ with their ground state (26 atoms, 18 k-points, further k-points of its own for the field's response): 68 s on 16 vCPUs (AMD EPYC).", "r²SCAN DFPT Γ-point phonons, permittivity and Born charges with their ground state (26 atoms, 30 k-points, further k-points of its own for the field's response): 2.1 min on 16 vCPUs (AMD EPYC).", "Together these used 52 vCPU-minutes."]}}